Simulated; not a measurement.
{"formula": "Nd2CoPtO6", "space_group": "P2_1/c", "property": "dielectric response", "method": {"name": "r²SCAN+U (U = 2.3 eV on Co) finite displacements for the vibrations and the Born charges, by forces and Berry phases, and HSE06 perturbation theory for the electronic permittivity, at 0 K, in its magnetic order", "program": "our DFT code", "known_error": "In our tests of this method on magnetic insulators in which HSE06 gave a value, most of them with a U, the electronic permittivity was typically 5% from the measured one (12 crystals, whose mean errors reached 10%), and the static one typically 7% (15, many measured at room temperature, whose mean errors reached 21%), but no tested crystal had 4f in the core."}, "notes": ["The indices and the reflectance, at normal incidence, hold well below the gap and above the vibrations, and the polarisability is by Clausius and Mossotti's relation. A single permittivity is a mean over directions, and the single index and the reflectance follow from the mean electronic permittivity. The principal indices are listed lowest first, and the birefringence is their spread.", "Tensors have x along a and y in the plane of a and b, and a Born tensor is that of the atom at its site's listed position, with a row for each direction of the field. An element's sites are numbered in the structure's order.", "The listed frequencies are harmonic, at Γ and transverse, with each degenerate set given once. Stability away from Γ wasn't calculated.", "The values leave out spin–orbit coupling.", "The remaining notes are on the crystal's structure and ground state.", "Nd is calculated as trivalent, with its 4f electrons held in the core, so their moment and levels are left out. Its PAW file is pslibrary's, regenerated with an added f projector that was set by agreement with VASP.", "VASP's runs for spin–orbit coupling didn't start from the ground state's filling of the orbitals, and with a U they may have ended in others.", "In our tests on oxides, the gap in r²SCAN with a U missed measured ones by 0.5 eV on average, and was about as often too wide as too narrow.", "The ground state's values with spin–orbit coupling are our DFT code's without it, plus the changes that VASP finds in r²SCAN+U, since our DFT code can't add it with our PAW files that hold 4f electrons in the core.", "r²SCAN+U can choose the wrong magnetic order, or give one to a crystal that really has none."], "caution": "Some of these results are doubtful; see the notes after them.", "structure": {"cell": {"a": 5.44, "b": 5.801, "c": 9.505, "beta": 124.87}, "sites": [["Nd", "4e", 0.2695, 0.067, 0.7501], ["Co", "2a", 0, 0, 0], ["Pt", "2d", 0.5, 0, 0.5], ["O", "4e", 0.151, 0.0314, 0.2511], ["O", "4e", 0.2469, 0.6953, 0.0498], ["O", "4e", 0.363, 0.2047, 0.0524]], "relaxed_in": "r²SCAN+U (U = 2.3 eV on Co)", "starting_structure": "a calculated one from the Open Quantum Materials Database"}, "values": {"static_permittivity": 15.2, "electronic_permittivity": 5.34, "ionic_permittivity": 9.89, "refractive_index": 2.31, "principal_refractive_indices": [2.286, 2.311, 2.333], "birefringence": 0.047, "reflectance_below_the_gap": 0.157, "electronic_polarisability_Å3_per_formula_unit": 17.4, "static_permittivity_tensor": [[16.1, 0, 0.1], [0, 14.7, 0], [0.1, 0, 14.9]], "electronic_permittivity_tensor": [[5.27, 0, -0.06], [0, 5.44, 0], [-0.06, 0, 5.3]], "born_charges_e": [{"site": "Nd", "mean": 4.11, "tensor": [[4.25, -0.27, -0.24], [-0.21, 4.17, 0.11], [0.1, 0.36, 3.91]]}, {"site": "Co", "mean": 2.47, "tensor": [[2.23, -0.23, 0.25], [0.25, 2.68, 0.24], [-0.39, 0.29, 2.51]]}, {"site": "Pt", "mean": 2.52, "tensor": [[2.41, -0.2, -0.18], [0.03, 2.59, -0.07], [0.19, -0.07, 2.55]]}, {"site": "O1", "mean": -2.2, "tensor": [[-2.05, -0.36, -0.27], [-0.36, -1.7, 0.16], [-0.37, 0.11, -2.83]]}, {"site": "O2", "mean": -2.19, "tensor": [[-2.51, 0.47, 0.09], [0.5, -2.22, -0.13], [0.1, 0, -1.84]]}, {"site": "O3", "mean": -2.22, "tensor": [[-2.02, -0.58, 0.38], [-0.43, -2.88, 0.43], [0.27, 0.3, -1.77]]}], "infrared_active_frequencies_cm-1": [84, 112, 121, 135, 136, 144, 151, 154, 164, 206, 219, 221, 230, 239, 261, 274, 288, 299, 317, 368, 377, 408, 431, 443, 447, 472, 481, 533, 538, 553, 554, 571, 585], "permittivity_that_each_adds": [0.01, 0.16, 0.12, 0.06, 0.2, 1.93, 0.12, 1.35, 0.88, 0.2, 0.32, 0.17, 0.14, 0.04, 0.16, 0.01, 0.37, 0.53, 0.08, 0.72, 0.0, 0.02, 0.32, 0.05, 0.58, 0.05, 0.01, 0.01, 0.5, 0.33, 0.0, 0.41, 0.03], "other_optical_frequencies_cm-1": [100, 103, 139, 142, 146, 166, 230, 240, 263, 273, 297, 315, 361, 384, 400, 415, 420, 467, 561, 563, 574, 596, 617, 618], "highest_polar_longitudinal_frequency_cm-1": 658}, "ground_state": {"method": "r²SCAN+U", "program": "our DFT code", "energy_above_hull_meV_per_atom": 0, "magnetic_order_without_4f_moments": "antiferromagnetic"}, "notes_on_the_results": {"notes": ["Perturbation theory here doesn't take r²SCAN with spin, so the electronic permittivity is HSE06's, on the same structure. The field's k-mesh was a little too coarse. So HSE06's response is corrected by half of the change that PBEsol+U shows from that mesh to a converged one, since HSE06's electronic permittivity changed by about that share in our tests. Uncorrected, the mean electronic permittivity is 5.30.", "Of the 9.89 that the ions add to the mean permittivity, 1.93 comes from the vibration at 144 cm⁻¹ (kinetic energy 54% Nd and 34% Pt), 1.35 from that at 154 cm⁻¹ (52% Nd and 28% Pt) and 0.88 from that at 164 cm⁻¹ (43% Nd and 42% Pt). The lowest vibration that adds 0.1 or more is at 112 cm⁻¹ (74% Nd and 12% Pt), and adds 0.16. The polar vibrations' mean frequency, weighted by what each adds and taken over inverse squares, is 191 cm⁻¹.", "The lowest optical vibration's kinetic energy is 64% Nd, 23% Pt and 11% O, and the highest one's 100% O.", "The structure's symmetry forbids piezoelectricity.", "For comparison, the crystal was relaxed again and calculated wholly in PBEsol, with a U of 3.32 eV on Co. Its volume there is 1.8% smaller. Its gap on the k-mesh is then 1.81 eV. That gives a mean electronic permittivity of 6.77 and a static one of 16.7, with the lowest vibration at 84 cm⁻¹. That relaxation, and any run in PBEsol with phonons or Berry phases, count in this record's times, but not in its values."]}, "run_times": {"this_property": ["Our DFT code, r²SCAN+U finite-difference Γ-point phonons with their ground state (40 atoms, 32 k-points, spin-polarised): 2.9 h on 16 vCPUs (AMD EPYC).", "Our DFT code, r²SCAN+U single point with Berry-phase polarisation, 31 runs (40 atoms, 45 k-points, spin-polarised): 26 s to 4.1 min each on 16 vCPUs, summing to 66 min.", "Our DFT code, HSE06 single point (40 atoms, 12 k-points, spin-polarised): 22 min on 16 vCPUs (AMD EPYC).", "Our DFT code, HSE06 DFPT permittivity and Born charges with their ground state (40 atoms, 12 k-points, spin-polarised): 85 min on 32 vCPUs (Intel Xeon).", "Our DFT code, PBEsol+U single point, 4 runs (40 atoms, spin-polarised): from 35 s to 42 s (both of those: 80 k-points) on 16 vCPUs, summing to 2.5 min.", "Our DFT code, PBEsol+U search for the lowest filling of the orbitals (40 atoms, 9 k-points, spin-polarised, light settings): 4.8 min on 4 vCPUs (Intel Xeon).", "Our DFT code, PBEsol+U single point with band energies, 6 runs (40 atoms, 80 k-points, spin-polarised): from 33 s (bands at 10 k-points) to 83 s (bands at 26 k-points) on 16 vCPUs, summing to 5.2 min.", "Our DFT code, PBEsol+U DFPT permittivity and Born charges with their ground state (40 atoms, 12 k-points, spin-polarised): 3.6 min on 16 vCPUs (AMD EPYC).", "Our DFT code, PBEsol+U DFPT permittivity and Born charges with their ground state (40 atoms, 32 k-points, 128-point k-mesh for the field's response in a reduced basis, spin-polarised): 18 min on 32 vCPUs (Intel Xeon).", "Our DFT code, PBEsol+U relaxation (40 atoms, 24 k-points, spin-polarised, 8 steps): 3.4 min on 16 vCPUs (Intel Xeon).", "Our DFT code, PBEsol+U DFPT Γ-point phonons, permittivity and Born charges with their ground state (40 atoms, 32 k-points, 128-point k-mesh for the field's response in a reduced basis, spin-polarised): 82 min on 32 vCPUs (AMD EPYC).", "Together these used 172 vCPU-hours."]}}